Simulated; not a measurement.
{"series": "the step X–H → bare X + H on a nearby anion (X is the site's own atom), at the dangling bonds in a stack of SiO₂ on Si(001) (model 2)", "what_changes": "the site", "about": "These values are gathered from the members' own records, and the series may have further members that aren't given here. A pair of members is compared in the methods that have both. The methods disagree on it if two put it in opposite orders, each by more than any stated margin, and it's otherwise too close to tell if one is within that margin. Signs are counted likewise. A percentage is null where the mean size is within the margin. Agreement between methods doesn't show that they're right.", "quantities": [{"quantity": "the barrier from the start, in eV", "methods_and_checks": ["Plane-wave PAW DFT, with waves that fade out about a cutoff of 510 eV and end at 561, the one k-point (¼, ¼, ¼) and 0.01 eV of Gaussian smearing. A learned potential proposed each route, and r²SCAN and HSE06 each relaxed its ends and its elastic band, unless a member's note says otherwise. The other hybrids are single points on HSE06's path, and the other functionals on r²SCAN's. Each member has its own lowest route, so the partner atoms can differ, as well as what the series changes. A route has a start and an end. Each is this route's own local minimum, with the reactants or the products side by side, and their lowest form can lie well under it. Against 10 measured activation energies of H₂'s reaction with dangling bonds and of the H's loss, with zero-point terms, HSE06 was 0.35 eV off on average (16% of their size). That missed our marks, but beat predicting no change between like cases. The others' mean misses were: HISS 0.36 eV (17%), r²SCAN 0.39 eV (18%). At the Si and Ge of a channel, its barriers counted from H₂ in the gas were on average 0.33 eV too low (21%), and its energies to free an H atom 0.48 eV too high (18%). Some of the measured barriers count from H₂ dissolved in the oxide, which could move that first error by 0.1 eV (6%) either way. Those are all in Si, SiGe, SiC or SiO₂, and no other material's, passivant's or step's energy was checked."], "members": [{"member": "a dangling bond on Si, backed by three O, at H141, 2.6 Å into the amorphous SiO₂ from interface 1, Si(001) under SiO₂", "note": "In r²SCAN another route's end, with the products placed otherwise, lies 0.22 eV under this one's, so the barrier from there is that much higher.", "HSE06": 3.62, "HISS": 3.93, "r²SCAN": 3.59, "RPBE": 3.34}, {"member": "a dangling bond on Si, backed by two O and one Si, at H134, 0.9 Å into the amorphous SiO₂ from interface 1, Si(001) under SiO₂", "HSE06": 3.56, "HISS": 3.88, "r²SCAN": 3.53, "RPBE": 3.27}], "agreement": {"margin": 0.05, "all methods": {"on_each_member's_sign": {"agree": 2, "disagree": 0}, "on_each_pair's_order": {"agree": 0, "disagree": 0, "too_close_to_tell": 1}}, "HISS against HSE06": {"on_each_member's_sign": {"agree": 2, "disagree": 0}, "on_each_pair's_order": {"agree": 0, "disagree": 0, "too_close_to_tell": 1}, "mean_difference": 0.315, "mean_absolute_difference_as_percent_of_the_mean_size": 8.8, "mean_absolute_difference_in_changes_between_members_as_percent_of_their_mean_size": 16.7}, "r²SCAN against HSE06": {"on_each_member's_sign": {"agree": 2, "disagree": 0}, "on_each_pair's_order": {"agree": 1, "disagree": 0}, "mean_difference": -0.03, "mean_absolute_difference_as_percent_of_the_mean_size": 0.8, "mean_absolute_difference_in_changes_between_members_as_percent_of_their_mean_size": 0.0}, "RPBE against HSE06": {"on_each_member's_sign": {"agree": 2, "disagree": 0}, "on_each_pair's_order": {"agree": 1, "disagree": 0}, "mean_difference": -0.285, "mean_absolute_difference_as_percent_of_the_mean_size": 7.9, "mean_absolute_difference_in_changes_between_members_as_percent_of_their_mean_size": 16.7}}}, {"quantity": "the reverse barrier, in eV", "methods_and_checks": ["Plane-wave PAW DFT, with waves that fade out about a cutoff of 510 eV and end at 561, the one k-point (¼, ¼, ¼) and 0.01 eV of Gaussian smearing. A learned potential proposed each route, and r²SCAN and HSE06 each relaxed its ends and its elastic band, unless a member's note says otherwise. The other hybrids are single points on HSE06's path, and the other functionals on r²SCAN's. Each member has its own lowest route, so the partner atoms can differ, as well as what the series changes. A route has a start and an end. Each is this route's own local minimum, with the reactants or the products side by side, and their lowest form can lie well under it. Against 10 measured activation energies of H₂'s reaction with dangling bonds and of the H's loss, with zero-point terms, HSE06 was 0.35 eV off on average (16% of their size). That missed our marks, but beat predicting no change between like cases. The others' mean misses were: HISS 0.36 eV (17%), r²SCAN 0.39 eV (18%). At the Si and Ge of a channel, its barriers counted from H₂ in the gas were on average 0.33 eV too low (21%), and its energies to free an H atom 0.48 eV too high (18%). Some of the measured barriers count from H₂ dissolved in the oxide, which could move that first error by 0.1 eV (6%) either way. Those are all in Si, SiGe, SiC or SiO₂, and no other material's, passivant's or step's energy was checked."], "members": [{"member": "a dangling bond on Si, backed by three O, at H141, 2.6 Å into the amorphous SiO₂ from interface 1, Si(001) under SiO₂", "note": "In r²SCAN another route's end, with the products placed otherwise, lies 0.22 eV under this one's, so the barrier from there is that much higher.", "HSE06": 0.9, "HISS": 0.97, "r²SCAN": 0.77, "RPBE": 0.81}, {"member": "a dangling bond on Si, backed by two O and one Si, at H134, 0.9 Å into the amorphous SiO₂ from interface 1, Si(001) under SiO₂", "HSE06": 1.04, "HISS": 1.12, "r²SCAN": 0.92, "RPBE": 0.94}], "agreement": {"margin": 0.05, "all methods": {"on_each_member's_sign": {"agree": 2, "disagree": 0}, "on_each_pair's_order": {"agree": 1, "disagree": 0}}, "HISS against HSE06": {"on_each_member's_sign": {"agree": 2, "disagree": 0}, "on_each_pair's_order": {"agree": 1, "disagree": 0}, "mean_difference": 0.075, "mean_absolute_difference_as_percent_of_the_mean_size": 7.7, "mean_absolute_difference_in_changes_between_members_as_percent_of_their_mean_size": 7.1}, "r²SCAN against HSE06": {"on_each_member's_sign": {"agree": 2, "disagree": 0}, "on_each_pair's_order": {"agree": 1, "disagree": 0}, "mean_difference": -0.125, "mean_absolute_difference_as_percent_of_the_mean_size": 12.9, "mean_absolute_difference_in_changes_between_members_as_percent_of_their_mean_size": 7.1}, "RPBE against HSE06": {"on_each_member's_sign": {"agree": 2, "disagree": 0}, "on_each_pair's_order": {"agree": 1, "disagree": 0}, "mean_difference": -0.095, "mean_absolute_difference_as_percent_of_the_mean_size": 9.8, "mean_absolute_difference_in_changes_between_members_as_percent_of_their_mean_size": 7.1}}}, {"quantity": "the reaction energy, in eV", "methods_and_checks": ["Plane-wave PAW DFT, with waves that fade out about a cutoff of 510 eV and end at 561, the one k-point (¼, ¼, ¼) and 0.01 eV of Gaussian smearing. A learned potential proposed each route, and r²SCAN and HSE06 each relaxed its ends and its elastic band, unless a member's note says otherwise. The other hybrids are single points on HSE06's path, and the other functionals on r²SCAN's. Each member has its own lowest route, so the partner atoms can differ, as well as what the series changes. A route has a start and an end. Each is this route's own local minimum, with the reactants or the products side by side, and their lowest form can lie well under it. Against 10 measured activation energies of H₂'s reaction with dangling bonds and of the H's loss, with zero-point terms, HSE06 was 0.35 eV off on average (16% of their size). That missed our marks, but beat predicting no change between like cases. The others' mean misses were: HISS 0.36 eV (17%), r²SCAN 0.39 eV (18%). At the Si and Ge of a channel, its barriers counted from H₂ in the gas were on average 0.33 eV too low (21%), and its energies to free an H atom 0.48 eV too high (18%). Some of the measured barriers count from H₂ dissolved in the oxide, which could move that first error by 0.1 eV (6%) either way. Those are all in Si, SiGe, SiC or SiO₂, and no other material's, passivant's or step's energy was checked."], "members": [{"member": "a dangling bond on Si, backed by three O, at H141, 2.6 Å into the amorphous SiO₂ from interface 1, Si(001) under SiO₂", "note": "In r²SCAN another route's end, with the products placed otherwise, lies 0.22 eV under this one's, so the barrier from there is that much higher.", "HSE06": 2.73, "HISS": 2.96, "r²SCAN": 2.82, "RPBE": 2.53}, {"member": "a dangling bond on Si, backed by two O and one Si, at H134, 0.9 Å into the amorphous SiO₂ from interface 1, Si(001) under SiO₂", "HSE06": 2.53, "HISS": 2.76, "r²SCAN": 2.61, "RPBE": 2.33}], "agreement": {"margin": 0.05, "all methods": {"on_each_member's_sign": {"agree": 2, "disagree": 0}, "on_each_pair's_order": {"agree": 1, "disagree": 0}}, "HISS against HSE06": {"on_each_member's_sign": {"agree": 2, "disagree": 0}, "on_each_pair's_order": {"agree": 1, "disagree": 0}, "mean_difference": 0.23, "mean_absolute_difference_as_percent_of_the_mean_size": 8.7, "mean_absolute_difference_in_changes_between_members_as_percent_of_their_mean_size": 0.0}, "r²SCAN against HSE06": {"on_each_member's_sign": {"agree": 2, "disagree": 0}, "on_each_pair's_order": {"agree": 1, "disagree": 0}, "mean_difference": 0.085, "mean_absolute_difference_as_percent_of_the_mean_size": 3.2, "mean_absolute_difference_in_changes_between_members_as_percent_of_their_mean_size": 5.0}, "RPBE against HSE06": {"on_each_member's_sign": {"agree": 2, "disagree": 0}, "on_each_pair's_order": {"agree": 1, "disagree": 0}, "mean_difference": -0.2, "mean_absolute_difference_as_percent_of_the_mean_size": 7.6, "mean_absolute_difference_in_changes_between_members_as_percent_of_their_mean_size": 0.0}}}, {"quantity": "the top's height over the separated reactants, with the site neutral, any molecule in the gas and any carrier at the band edge of Si, in eV", "methods_and_checks": ["Plane-wave PAW DFT, with waves that fade out about a cutoff of 510 eV and end at 561, the one k-point (¼, ¼, ¼) and 0.01 eV of Gaussian smearing. A learned potential proposed each route, and r²SCAN and HSE06 each relaxed its ends and its elastic band, unless a member's note says otherwise. The other hybrids are single points on HSE06's path, and the other functionals on r²SCAN's. Each member has its own lowest route, so the partner atoms can differ, as well as what the series changes. A route has a start and an end. Each is this route's own local minimum, with the reactants or the products side by side, and their lowest form can lie well under it. Against 10 measured activation energies of H₂'s reaction with dangling bonds and of the H's loss, with zero-point terms, HSE06 was 0.35 eV off on average (16% of their size). That missed our marks, but beat predicting no change between like cases. The others' mean misses were: HISS 0.36 eV (17%), r²SCAN 0.39 eV (18%). At the Si and Ge of a channel, its barriers counted from H₂ in the gas were on average 0.33 eV too low (21%), and its energies to free an H atom 0.48 eV too high (18%). Some of the measured barriers count from H₂ dissolved in the oxide, which could move that first error by 0.1 eV (6%) either way. Those are all in Si, SiGe, SiC or SiO₂, and no other material's, passivant's or step's energy was checked."], "members": [{"member": "a dangling bond on Si, backed by three O, at H141, 2.6 Å into the amorphous SiO₂ from interface 1, Si(001) under SiO₂", "note": "In r²SCAN another route's end, with the products placed otherwise, lies 0.22 eV under this one's, so the barrier from there is that much higher.", "HSE06": 3.62, "HISS": 3.93, "r²SCAN": 3.59, "RPBE": 3.34}, {"member": "a dangling bond on Si, backed by two O and one Si, at H134, 0.9 Å into the amorphous SiO₂ from interface 1, Si(001) under SiO₂", "HSE06": 3.56, "HISS": 3.88, "r²SCAN": 3.53, "RPBE": 3.27}], "agreement": {"margin": 0.05, "all methods": {"on_each_member's_sign": {"agree": 2, "disagree": 0}, "on_each_pair's_order": {"agree": 0, "disagree": 0, "too_close_to_tell": 1}}, "HISS against HSE06": {"on_each_member's_sign": {"agree": 2, "disagree": 0}, "on_each_pair's_order": {"agree": 0, "disagree": 0, "too_close_to_tell": 1}, "mean_difference": 0.315, "mean_absolute_difference_as_percent_of_the_mean_size": 8.8, "mean_absolute_difference_in_changes_between_members_as_percent_of_their_mean_size": 16.7}, "r²SCAN against HSE06": {"on_each_member's_sign": {"agree": 2, "disagree": 0}, "on_each_pair's_order": {"agree": 1, "disagree": 0}, "mean_difference": -0.03, "mean_absolute_difference_as_percent_of_the_mean_size": 0.8, "mean_absolute_difference_in_changes_between_members_as_percent_of_their_mean_size": 0.0}, "RPBE against HSE06": {"on_each_member's_sign": {"agree": 2, "disagree": 0}, "on_each_pair's_order": {"agree": 1, "disagree": 0}, "mean_difference": -0.285, "mean_absolute_difference_as_percent_of_the_mean_size": 7.9, "mean_absolute_difference_in_changes_between_members_as_percent_of_their_mean_size": 16.7}}}]}